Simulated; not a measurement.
{"formula": "Y4Te3Se4", "space_group": "C2/m", "property": "Seebeck coefficient against doping and temperature", "of": {"carriers": "electrons"}, "method": {"name": "Boltzmann equation at a constant relaxation time, on HSE06's bands with spin–orbit coupling, as our own script fitted them to its levels and r²SCAN's", "program": "The DFT code and BoltzTraP2 26.3.1", "known_error": "In our only tests with gaps over 1 eV in r²SCAN, on three oxides and TiCoSb, whose gaps reach 2.2 eV, it fell short of all 14 measured coefficients, typically by a third."}, "notes": ["BoltzTraP2 interpolated the bands from 543 k-points that symmetry leaves distinct, and misses further points near the edges by about 1 meV.", "Each mass is that of one parabolic band with as many electrons and the same conductivity or Seebeck coefficient.", "The values without an axis are for grains of all orientations side by side. In so low a symmetry the axes are the conductivity's principal ones, which are found anew at each doping and temperature.", "While one sign of carrier conducts, the coefficient depends on how the relaxation time changes with energy, and not on its length. The second set of values has scattering in proportion to the density of states, which in doped crystals missed measurements by more, nearly always falling short, and sometimes had the wrong sign.", "The highest power factor is sought among the dopings of 10¹⁷ to 10²¹ per cm³ that give the coefficient the carriers' own sign, and leave the Fermi level within 0.5 eV of the gap.", "Doping only moves the Fermi level in the static crystal's bands, which is crude at 10²¹ per cm³. Phonon drag and polarons are left out, and whether the crystal can be so doped or so heated isn't calculated.", "The remaining notes are on the crystal's structure and ground state.", "The gap in r²SCAN+rVV10 is typically 20 to 30% too narrow, by our tests."], "values": {"net_doping_per_cm3": [1e+18, 1e+19, 1e+20, 1e+21], "seebeck_coefficient_microvolt_per_K": {"300 K": [-568, -375, -210, -76], "600 K": [-689, -491, -297, -112], "900 K": [-727, -529, -331, -134]}, "seebeck_coefficient_with_scattering_by_density_of_states_microvolt_per_K": {"300 K": [-441, -249, -93, -78], "600 K": [-596, -400, -219, -109], "900 K": [-676, -479, -288, -125]}, "seebeck_coefficient_by_axis_microvolt_per_K": {"best conducting": {"300 K": [-568, -375, -212, -80], "600 K": [-692, -494, -300, -113], "900 K": [-727, -529, -331, -130]}, "second": {"300 K": [-540, -346, -222, -70], "600 K": [-697, -499, -304, -122], "900 K": [-750, -551, -354, -169]}, "third": {"300 K": [-596, -401, -174, -33], "600 K": [-642, -444, -250, -73], "900 K": [-685, -487, -290, -100]}}, "conductivity_over_relaxation_time_1e18_per_ohm_m_s": {"300 K": [0.048, 0.48, 4.5, 38], "600 K": [0.04, 0.4, 3.9, 35], "900 K": [0.036, 0.36, 3.5, 32]}, "conductivity_over_relaxation_time_by_axis_1e18_per_ohm_m_s": {"best conducting": {"300 K": [0.12, 1.1, 11, 94], "600 K": [0.098, 0.98, 9.6, 87], "900 K": [0.088, 0.88, 8.7, 79]}, "second": {"300 K": [0.015, 0.15, 1.5, 13], "600 K": [0.014, 0.14, 1.4, 12], "900 K": [0.013, 0.13, 1.3, 12]}, "third": {"300 K": [0.015, 0.15, 1.3, 6.1], "600 K": [0.009, 0.089, 0.83, 5.1], "900 K": [0.0064, 0.064, 0.61, 4.4]}}, "fermi_level_above_the_conduction_band_bottom_eV": {"300 K": [-0.09, -0.03, 0.04, 0.15], "600 K": [-0.27, -0.15, -0.02, 0.14], "900 K": [-0.46, -0.28, -0.1, 0.12]}, "conductivity_mass_in_electron_masses": {"300 K": [0.58, 0.59, 0.62, 0.75], "600 K": [0.7, 0.7, 0.72, 0.81], "900 K": [0.79, 0.79, 0.8, 0.89]}, "seebeck_mass_in_electron_masses": {"300 K": [1.8, 1.8, 2.2, 2.6], "600 K": [2.3, 2.3, 2.3, 2.1], "900 K": [2.0, 2.0, 2.0, 1.7]}, "highest_power_factor_over_relaxation_time_1e10_W_per_m_K2_s": {"300 K": 29, "600 K": 53, "900 K": 63}, "doping_at_that_power_factor_per_cm3": {"300 K": 4e+20, "600 K": 5e+20, "900 K": 6e+20}, "seebeck_coefficient_at_that_power_factor_microvolt_per_K": {"300 K": -126, "600 K": -171, "900 K": -184}, "gap_of_these_bands_eV": 1.97}, "structure": {"cell": {"a": 6.974, "b": 13.938, "c": 6.957, "beta": 105.62}, "sites": [["Y", "8j", 0.2404, 0.3425, 0.744], ["Te", "2a", 0, 0, 0], ["Te", "4i", 0.376, 0, 0.6265], ["Se", "4g", 0, 0.2899, 0], ["Se", "4h", 0, 0.2047, 0.5]], "relaxed_in": "r²SCAN+rVV10", "starting_structure": "a calculated one, made by putting other elements into a structure from the Materials Project or the Crystallography Open Database and relaxing it with the learned potential PET-OMat"}, "ground_state": {"method": "r²SCAN+rVV10", "program": "dft", "energy_above_hull_meV_per_atom": 11, "magnetic_order": "none"}, "notes_on_the_results": {"notes": ["The bands are r²SCAN's, corrected by a fit to HSE06's own levels at 36 k-points. Near the edges the fit misses a point that is left out of it by about 4 meV, on average.", "The bands have a gap of 1.97 eV, against a gap of 1.53 eV in r²SCAN with spin–orbit coupling.", "Within 0.3 eV of their bottom, the conduction bands have minima at the zone-boundary point k = (0, 0, 0.5) (one valley) and at a point near k = (0.23, 1, −0.23) (2 valleys, 0.04 eV higher). Here k is in the reciprocal axes of the conventional cell. Valleys with a barrier of under 15 meV between them count as one."]}, "run_times": {"this_property": ["r²SCAN single point, 2 runs (11 atoms): 11 s (36 k-points) and 25 s (135 k-points) on 4 vCPUs (AMD EPYC).", "r²SCAN single point with band energies, 2 runs (11 atoms, 36 k-points): 9 s (bands at 76 k-points) and 10 s (bands at 81 k-points) on 16 vCPUs (AMD EPYC).", "r²SCAN single point with band energies (11 atoms, 36 k-points, bands at 50 k-points): 25 s on 4 vCPUs (AMD EPYC).", "r²SCAN+SOC single point with band energies, 10 runs (11 atoms, 36 k-points): from 9 s (bands at 7 k-points) to 71 s (bands at 91 k-points) on 16 vCPUs, summing to 5.7 min.", "Gaussian-process model of a hybrid's correction to the bands, 3 runs: 2 to 3 s each on 4 vCPUs (AMD EPYC), summing to 8 s.", "HSE06+SOC single point with band energies, 2 runs (11 atoms, 12 k-points, light settings): 82 s (bands at 12 k-points) and 1.7 min (bands at 18 k-points) on 16 vCPUs (AMD EPYC).", "BoltzTraP2, band interpolation and Boltzmann transport (11 atoms, 9 bands, 543 irreducible k-points): 5 s on 4 vCPUs (AMD EPYC).", "BoltzTraP2, band interpolation and search for valleys (11 atoms, 9 bands, 543 irreducible k-points): 4 s on 4 vCPUs (AMD EPYC).", "Together these used 2.5 vCPU-hours."]}}